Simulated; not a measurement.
{"material": "amorphous SiO₂/largely crystalline HfO₂ with an oxide layer of 75% Ta and 25% Gd", "family": "dipole layers between amorphous silica and largely crystalline hafnia", "design": {"dopant": "Gd", "codopant": "Ta", "share": 75}, "added_cations_1e14_per_cm2": {"Gd": 1.81, "Ta": 5.44}, "method": "Learned potentials made this structure. NEP89 quenched the two films, and PET-MAD relaxed them, and then, with every mass set to 25 u, melted the middle of the stack at 5000 K, held it at 3200 K for 4.5 ps, cooled it to 1400 K in 9 ps and then to 100 K, and relaxed it. r²SCAN in VASP at 420 eV (PAW, Γ point, dipole correction) then relaxed it for up to 12 steps, towards 0.12 eV/Å. Atoms tagged 0 stayed where the potentials put them, and those tagged 2 moved as one body. A threshold shift is the vacuum step of a blank, which is the same stack with a layer of HfO₂, less this stack's. The learned potential is poor for open 4f shells, so it melted Y in place of Gd, and only the DFT relaxation tells the two apart. There Gd is trivalent, with its 4f electrons held in the core, so their levels are left out of the gap. Our DFT code has no PAW file of Eu, Gd or Yb with 4f in the core, so VASP calculated these cells. The undoped ones are our DFT code's.", "check_against_measurements": "This method missed its check: for six elements, differences between mean shifts were 0.32 V off, where 0.25 was allowed and predicting no change gives 0.44. That supports a large change's direction, and not its size. The other quantities are unchecked. Measured with Gd alone, in other stacks: about −0.35 V from a cap of unknown dose, though +0.11 V without the gate's silicon overlayer (Caraveo-Frescas et al., Applied Physics Letters, 2012).", "limits": "There is no silicon channel, gate metal or fixed charge, and the layer was put at the interface by hand. The potentials have no explicit long-range electrostatics. PET-MAD's energies favour large dipoles more than r²SCAN's do, so it probably exaggerates differences between layers. The slab's free faces can set its gap. The melt's height is fixed by an assumed volume for each oxide, which the added thickness mostly repeats.", "note": "This is one small glass. Its step scatters from glass to glass by 0.6 to 1.2 V, depending on the layer, so only the mean of many is a prediction. A state's shares are of its weight inside VASP's PAW spheres, and another division would give other shares.", "zero_of_the_shifts": "The blank only adds HfO₂ to HfO₂, which should shift nothing, yet its vacuum step lies 0.26 ± 0.05 V from that of the stack with no layer, for an unknown cause. So the zero of these shifts is unsure by about that much, and those from the blank were mostly more negative than the measured ones. This layer's mean shift is negative from the blank and positive from the stack with no layer, so the calculation doesn't show which way it moves a threshold.", "threshold_shift_of_all_cells_V": {"mean": -0.2, "standard_error": 0.069, "cells": 125, "mean_from_the_stack_with_no_layer": 0.067}, "r2SCAN": {"vacuum_step_hafnia_less_silica_eV": -2.617, "slab_gap_eV": 2.941, "highest_filled_state_shares": {"O": 0.96, "Si": 0.01, "Hf": 0.0, "Ta": 0.0, "Gd": 0.02}, "lowest_empty_state_shares": {"O": 0.14, "Si": 0.0, "Hf": 0.1, "Ta": 0.75, "Gd": 0.01}, "threshold_shift_V": 0.992, "largest_force_left_eV_per_angstrom": 0.061, "dopants": {"Gd": {"effective_coordination_number": 5.06, "oxygen_bond_angstrom": 2.233, "share_of_its_oxygens_on_Si": 0.27, "share_of_its_oxygens_on_Hf": 0.45}, "Ta": {"effective_coordination_number": 5.02, "oxygen_bond_angstrom": 1.955, "share_of_its_oxygens_on_Si": 0.25, "share_of_its_oxygens_on_Hf": 0.68}}, "Si_O_Si_bridges": 41, "oxygens_on_one_Si": 14, "O_O_bonds": 0}, "structure_from_the_learned_potentials": {"cell_angstrom": [10.5, 10.5, 30.0], "elements": "O Si O O O O O O O O O O O Si Si Si O O Si Si O O O O Si Si O Si Si O Si O Si O O O O Si O Si Si O O O Si O O O O O Si O O O O O O O Si O Si O Si O O Si Si Si Si O O O O Hf O O O Hf O O O Hf O O Hf O O Hf Hf O O Hf O O O O Hf O O O O Hf Hf O Hf O Hf Hf O Hf O O O Hf O O Hf O O Hf O O O Hf Hf O Hf O O O O Hf Hf O O Hf O O O O O Hf O O O O O Ta O Ta O O Ta Ta O O O O O O O O Ta Gd O O Gd O Ta O", "tags": "10011000111011110011001000001110011011000111110101101001111000011100110012112122211122112221111112212122222121121222112122112111221221122111222111111111111111111111111111", "positions_angstrom": [[3.576, 9.733, 17.384], [8.002, 7.991, 6.23], [7.133, 3.147, 7.6], [7.964, 6.536, 9.686], [1.199, 6.62, 10.75], [8.863, 3.274, 5.693], [6.727, 7.056, 5.843], [1.797, 2.548, 8.679], [8.478, 0.03, 14.415], [3.817, 8.709, 13.544], [5.94, 10.196, 13.563], [3.029, 1.208, 6.765], [6.442, 0.066, 16.061], [4.386, 2.14, 12.411], [9.739, 10.16, 10.91], [4.729, 4.656, 11.388], [7.755, 9.486, 5.568], [6.931, 1.698, 5.344], [6.982, 0.52, 14.568], [4.621, 9.853, 12.683], [6.109, 5.636, 7.976], [7.339, 0.576, 7.704], [0.162, 0.608, 9.92], [2.779, 5.827, 8.581], [5.842, 5.8, 6.388], [6.678, 1.872, 8.471], [9.803, 2.257, 8.148], [6.895, 0.259, 6.145], [4.464, 8.819, 9.674], [3.911, 4.835, 17.24], [0.811, 6.474, 12.31], [10.271, 7.116, 8.361], [10.006, 3.238, 6.83], [3.052, 8.086, 9.886], [8.173, 3.077, 12.237], [5.298, 10.439, 6.147], [5.889, 5.08, 10.353], [7.437, 1.833, 11.451], [10.113, 4.796, 7.276], [2.876, 5.554, 6.981], [8.895, 7.682, 9.019], [7.189, 2.203, 9.916], [8.405, 0.539, 11.413], [4.917, 9.463, 11.111], [8.853, 6.33, 13.735], [0.089, 9.765, 12.185], [8.03, 8.326, 7.814], [2.123, 4.351, 15.577], [1.516, 6.285, 6.396], [1.637, 7.339, 13.403], [2.58, 8.146, 14.441], [4.183, 9.732, 8.313], [5.944, 1.764, 12.062], [0.881, 2.665, 6.181], [4.234, 6.1, 6.258], [9.229, 8.866, 10.063], [5.529, 4.458, 12.759], [3.585, 5.788, 11.162], [2.654, 6.537, 10.049], [3.01, 3.944, 6.788], [10.464, 6.344, 6.937], [6.355, 4.455, 5.573], [4.367, 0.51, 7.351], [0.023, 3.118, 10.631], [3.959, 3.198, 11.244], [6.388, 6.271, 9.407], [2.219, 2.569, 7.1], [7.271, 3.165, 5.988], [0.356, 2.117, 9.384], [5.592, 7.682, 9.431], [9.401, 7.14, 5.931], [5.075, 1.674, 8.254], [7.352, 1.91, 21.006], [9.141, 10.029, 24.228], [3.68, 7.303, 20.948], [8.943, 9.509, 19.072], [5.641, 8.566, 22.835], [8.966, 0.418, 20.569], [2.141, 0.789, 22.648], [2.142, 3.314, 22.837], [7.392, 0.823, 24.604], [9.238, 5.672, 20.56], [9.174, 4.656, 13.853], [3.915, 2.735, 13.881], [7.39, 7.447, 23.125], [3.89, 6.074, 24.596], [5.566, 9.55, 18.894], [5.161, 0.52, 17.345], [2.142, 10.031, 24.23], [3.892, 8.881, 24.656], [9.139, 0.783, 22.645], [5.709, 5.574, 20.504], [6.238, 4.543, 18.764], [0.311, 2.136, 13.365], [7.226, 9.861, 20.796], [7.373, 7.089, 20.883], [7.03, 4.148, 14.009], [3.892, 0.823, 24.6], [2.142, 8.564, 22.838], [0.255, 9.953, 20.812], [5.642, 6.04, 22.643], [2.153, 0.533, 20.56], [3.891, 2.198, 23.129], [9.141, 3.309, 22.84], [5.641, 4.783, 24.225], [7.388, 3.633, 24.655], [3.89, 7.45, 23.127], [0.17, 8.482, 19.388], [7.39, 8.881, 24.652], [7.531, 3.127, 19.358], [3.846, 1.758, 20.959], [0.393, 3.63, 24.655], [7.512, 4.52, 20.878], [5.642, 10.032, 24.228], [9.143, 8.56, 22.837], [0.389, 6.071, 24.605], [7.306, 8.308, 19.237], [5.443, 4.427, 15.341], [9.145, 6.033, 22.644], [2.246, 5.619, 20.441], [2.136, 6.038, 22.646], [3.892, 3.633, 24.655], [9.188, 6.983, 18.99], [8.999, 6.498, 16.789], [0.391, 7.444, 23.13], [3.96, 1.942, 16.635], [5.591, 0.611, 20.57], [7.845, 5.033, 16.293], [0.392, 8.88, 24.656], [7.391, 6.074, 24.596], [0.411, 5.959, 17.092], [2.141, 4.782, 24.228], [7.39, 2.196, 23.13], [3.95, 4.71, 20.662], [2.075, 9.316, 19.285], [0.392, 2.195, 23.129], [5.641, 3.315, 22.834], [0.581, 2.011, 20.993], [0.45, 7.085, 20.898], [9.304, 4.23, 18.985], [5.644, 0.789, 22.648], [9.141, 4.781, 24.228], [0.389, 0.821, 24.6], [0.406, 8.941, 17.399], [2.578, 6.852, 18.703], [9.393, 7.179, 15.0], [9.717, 6.786, 12.435], [3.864, 8.404, 19.363], [7.271, 6.212, 13.676], [10.171, 3.523, 12.478], [0.463, 4.506, 20.816], [9.222, 1.83, 19.117], [1.647, 10.281, 17.094], [0.404, 3.063, 19.368], [3.67, 0.68, 12.497], [3.943, 9.806, 20.703], [1.534, 1.352, 18.741], [6.06, 1.647, 18.813], [5.364, 7.06, 19.047], [2.925, 7.1, 15.702], [7.319, 7.557, 17.341], [0.988, 4.88, 12.64], [2.236, 5.759, 16.921], [5.905, 5.798, 17.019], [0.807, 1.025, 16.133], [6.878, 2.158, 14.542], [0.035, 0.076, 14.142], [1.84, 9.41, 15.172], [3.817, 3.49, 15.599], [1.716, 4.268, 18.707]]}, "structure_after_r2SCAN": {"cell_angstrom": [10.5, 10.5, 30.0], "elements": "O Si O O O O O O O O O O O Si Si Si O O Si Si O O O O Si Si O Si Si O Si O Si O O O O Si O Si Si O O O Si O O O O O Si O O O O O O O Si O Si O Si O O Si Si Si Si O O O O Hf O O O Hf O O O Hf O O Hf O O Hf Hf O O Hf O O O O Hf O O O O Hf Hf O Hf O Hf Hf O Hf O O O Hf O O Hf O O Hf O O O Hf Hf O Hf O O O O Hf Hf O O Hf O O O O O Hf O O O O O Ta O Ta O O Ta Ta O O O O O O O O Ta Gd O O Gd O Ta O", "tags": "10011000111011110011001000001110011011000111110101101001111000011100110012112122211122112221111112212122222121121222112122112111221221122111222111111111111111111111111111", "positions_angstrom": [[3.574, 9.5, 17.396], [8.002, 7.991, 6.23], [7.133, 3.147, 7.6], [7.976, 6.525, 9.693], [1.198, 6.571, 10.73], [8.863, 3.274, 5.693], [6.727, 7.056, 5.843], [1.797, 2.548, 8.679], [8.464, -0.158, 14.387], [3.834, 8.59, 13.507], [5.925, 10.101, 13.546], [3.029, 1.208, 6.765], [6.423, -0.079, 16.025], [4.401, 2.044, 12.355], [9.779, 10.137, 10.872], [4.733, 4.593, 11.362], [7.755, 9.486, 5.568], [6.931, 1.698, 5.344], [6.987, 0.392, 14.541], [4.627, 9.754, 12.643], [6.109, 5.636, 7.976], [7.339, 0.576, 7.704], [0.192, 0.576, 9.878], [2.779, 5.827, 8.581], [5.842, 5.8, 6.388], [6.678, 1.872, 8.471], [9.803, 2.257, 8.148], [6.895, 0.259, 6.145], [4.475, 8.792, 9.645], [3.87, 4.642, 17.171], [0.78, 6.403, 12.272], [10.271, 7.116, 8.361], [10.006, 3.238, 6.83], [3.071, 8.058, 9.919], [8.153, 3.043, 12.237], [5.298, 10.439, 6.147], [5.911, 5.072, 10.374], [7.455, 1.784, 11.437], [10.113, 4.796, 7.276], [2.876, 5.554, 6.981], [8.895, 7.682, 9.019], [7.189, 2.18, 9.919], [8.468, 0.53, 11.416], [4.965, 9.405, 11.085], [8.809, 6.252, 13.688], [0.151, 9.7, 12.122], [8.03, 8.326, 7.814], [2.087, 4.145, 15.514], [1.516, 6.285, 6.396], [1.593, 7.279, 13.369], [2.602, 8.006, 14.393], [4.183, 9.732, 8.313], [5.97, 1.674, 12.065], [0.881, 2.665, 6.181], [4.234, 6.1, 6.258], [9.211, 8.864, 10.055], [5.503, 4.351, 12.751], [3.579, 5.72, 11.156], [2.664, 6.507, 10.048], [3.01, 3.944, 6.788], [10.464, 6.344, 6.937], [6.355, 4.455, 5.573], [4.367, 0.51, 7.351], [0.005, 3.063, 10.631], [3.99, 3.118, 11.196], [6.403, 6.255, 9.404], [2.219, 2.569, 7.1], [7.271, 3.165, 5.988], [0.363, 2.095, 9.364], [5.599, 7.659, 9.399], [9.401, 7.14, 5.931], [5.075, 1.674, 8.254], [7.31, 1.682, 20.92], [9.093, 9.762, 24.136], [3.624, 7.071, 20.876], [8.913, 9.302, 19.027], [5.592, 8.299, 22.743], [8.943, 0.214, 20.482], [2.093, 0.522, 22.556], [2.093, 3.047, 22.744], [7.343, 0.556, 24.512], [9.188, 5.444, 20.475], [9.155, 4.593, 13.845], [3.904, 2.597, 13.833], [7.342, 7.18, 23.032], [3.841, 5.806, 24.504], [5.556, 9.371, 18.847], [5.141, 0.32, 17.306], [2.093, 9.764, 24.137], [3.844, 8.614, 24.564], [9.091, 0.516, 22.553], [5.671, 5.363, 20.412], [6.234, 4.388, 18.676], [0.281, 2.057, 13.38], [7.197, 9.646, 20.732], [7.34, 6.848, 20.82], [7.029, 4.02, 13.954], [3.843, 0.556, 24.507], [2.093, 8.297, 22.745], [0.213, 9.723, 20.744], [5.593, 5.773, 22.551], [2.111, 0.303, 20.489], [3.842, 1.931, 23.037], [9.092, 3.042, 22.748], [5.593, 4.515, 24.133], [7.34, 3.366, 24.562], [3.841, 7.182, 23.034], [0.131, 8.27, 19.328], [7.342, 8.614, 24.559], [7.484, 2.933, 19.278], [3.808, 1.513, 20.887], [0.344, 3.363, 24.562], [7.461, 4.286, 20.806], [5.594, 9.765, 24.136], [9.094, 8.293, 22.744], [0.34, 5.804, 24.512], [7.274, 8.121, 19.205], [5.47, 4.188, 15.325], [9.096, 5.766, 22.552], [2.217, 5.415, 20.352], [2.087, 5.77, 22.554], [3.843, 3.365, 24.562], [9.134, 6.785, 18.938], [8.975, 6.456, 16.723], [0.342, 7.177, 23.038], [3.93, 1.707, 16.575], [5.562, 0.392, 20.491], [7.856, 4.974, 16.254], [0.343, 8.613, 24.564], [7.342, 5.807, 24.504], [0.372, 5.856, 17.017], [2.092, 4.514, 24.136], [7.342, 1.929, 23.038], [3.91, 4.502, 20.548], [2.02, 9.105, 19.235], [0.343, 1.928, 23.036], [5.592, 3.048, 22.742], [0.508, 1.764, 20.919], [0.405, 6.848, 20.817], [9.254, 4.032, 18.924], [5.595, 0.522, 22.555], [9.093, 4.514, 24.136], [0.34, 0.554, 24.508], [0.336, 8.775, 17.349], [2.55, 6.658, 18.623], [9.352, 7.131, 14.936], [9.68, 6.695, 12.387], [3.833, 8.214, 19.275], [7.223, 6.097, 13.659], [10.163, 3.455, 12.472], [0.428, 4.28, 20.746], [9.178, 1.634, 19.041], [1.629, 10.082, 17.047], [0.362, 2.862, 19.299], [3.678, 0.582, 12.435], [3.911, 9.586, 20.635], [1.529, 1.147, 18.702], [6.022, 1.461, 18.748], [5.351, 6.885, 19.004], [2.938, 6.908, 15.616], [7.297, 7.483, 17.288], [0.982, 4.819, 12.627], [2.185, 5.564, 16.82], [5.868, 5.705, 16.914], [0.798, 0.876, 16.138], [6.938, 2.027, 14.526], [0.028, -0.037, 14.1], [1.89, 9.26, 15.175], [3.812, 3.291, 15.571], [1.65, 4.097, 18.606]]}, "run_times": ["melt and quench of 2 cells with the learned potential PET-MAD, 64 runs (170 atoms): 2,797 to 6,468 s each on 4 vCPUs (AMD EPYC, Intel Xeon).", "r²SCAN relaxation in VASP, 127 runs (170 atoms): 1,144 to 11,300 s each on 16 vCPUs (AMD EPYC, Intel Xeon).", "HSE06 single point in VASP, 4 runs (170 atoms): 1,618 to 2,633 s each on 16 vCPUs (AMD EPYC)."]}